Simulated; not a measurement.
{"formula": "BaNi(SeO4)2", "space_group": "R-3", "property": "effective masses", "method": {"name": "r²SCAN+U without spin–orbit coupling or phonons, as the bare bands' conductivity masses, averaged over each edge's carriers at 300 K", "program": "The DFT code and BoltzTraP2 26.3.1"}, "notes": ["A carrier's mass is the harmonic mean over directions.", "The distance to the next band is the least at one k-point, among the states within 0.1 eV of the edge.", "A density-of-states mass is that of one band with both spins which would hold as many carriers.", "The moments are held in their order, which a real crystal may have lost at 300 K. Another order, even of nearly the same energy, can halve or double a heavy mass.", "These masses can depend strongly on the U, and with the same U two codes differed by a quarter in one of our tests. Real carriers in such a crystal may hop as small polarons, which are left out.", "Coordinates of k are in the reciprocal axes of the conventional cell.", "The remaining notes are on the crystal's structure and ground state.", "In our tests on oxides of divalent Mn or Ni, the gap in r²SCAN with a U was mostly too narrow, by up to 1.8 eV.", "r²SCAN+U can choose the wrong magnetic order, or give one to a crystal that really has none."], "caution": "Some of these results are doubtful; see the notes after them.", "structure": {"cell": {"a": 5.002, "c": 22.605}, "sites": [["Ba", "3a", 0, 0, 0], ["Ni", "3b", 0, 0, 0.5], ["Se", "6c", 0, 0, 0.2403], ["O", "6c", 0, 0, 0.3135], ["O", "18f", 0.0096, 0.3551, 0.8875]], "relaxed_in": "r²SCAN+U (U = 2.4 eV on Ni)", "starting_structure": "a calculated one from the Alexandria database"}, "values": {"electron_mass_mₑ": 0.55, "electron_masses_by_direction_mₑ": {"in the ab plane": 0.51, "along c": 0.65}, "electron_density_of_states_mass_mₑ": 0.35, "effective_density_of_conduction_states_at_300_K_per_cm3": 5.2e+18, "conduction_bottom_at": "Γ", "distance_to_the_next_conduction_band_of_its_spin_eV": 0.66, "distance_to_the_conduction_bottom_of_the_other_spin_eV": 0.08, "hole_mass_mₑ": 4.4, "hole_masses_by_direction_mₑ": {"in the ab plane": 3.2, "along c": 19}, "hole_density_of_states_mass_mₑ": 6.5, "effective_density_of_valence_states_at_300_K_per_cm3": 4.1e+20, "valence_top_at": "zone-boundary point k = (0.5, 0, 0.5)", "distance_to_the_next_valence_band_of_its_spin_eV": 0.0, "distance_to_the_valence_top_of_the_other_spin_eV": 0.2}, "ground_state": {"method": "r²SCAN+U", "program": "dft", "energy_above_hull_meV_per_atom": 21, "magnetic_order": "ferromagnetic", "kind_of_order_is_decided_in_this_method": false}, "notes_on_the_results": {"notes": ["The remaining notes are on the crystal's structure and ground state.", "The magnetic order is undecided, since the lowest states are too close to rank with confidence.", "The gap depends on the order: in r²SCAN+U and on the same k-points, another state, with opposed spins and no net moment, has a gap that is 0.06 eV wider."], "on_the_method": {"known_error": "We have no test on magnets or on bands as narrow as its holes', whose masses depend strongly on the functional and the U, and whose real carriers often hop as small polarons."}}, "run_times": {"this_property": ["r²SCAN+U single point with band energies, 5 runs (12 atoms, 256 k-points, spin-polarised): from 12 s (bands at 56 k-points) to 37 s (bands at 320 k-points) on 16 vCPUs (AMD EPYC), summing to 1.9 min.", "BoltzTraP2, band interpolation and Boltzmann transport (12 atoms, 9 bands, 470 irreducible k-points): 7 s on 4 vCPUs (AMD EPYC).", "Together these used 30 vCPU-minutes."]}}